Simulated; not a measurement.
{"property": "formation energy and charge levels of a defect in a 2D semiconductor or insulator", "host": "monolayer WSe₂ (2H)", "formula": "WSe2", "defect": "Li on a site of Se", "symbol": "Li_Se", "series": ["Atoms on a site of Se, in monolayer WSe₂, with what is put in changing", "Monolayers with Li on the site of an anion, with the host changing"], "method": "Plane-wave PAW DFT in our DFT code, on a free-standing monolayer that repeats only in its plane, with no symmetry and no vibrations. r²SCAN+rVV10 made 72 rough relaxations in a cell of 48 sites at one k-point, from different sites, remade bonds, random moves and net spins, and from the lowest neutral shapes among 120 relaxations in a learned potential. The search had no starts from the learned potential PET-MAD. In 3,051 other cases its starts gave a neutral form over 0.1 eV (4% of a typical gap) below the other first starts' in 1.0%, and such a form of another defect in 2.4%. That test covered only neutral states. r²SCAN+rVV10 relaxed the lowest few at each charge in the main cell of 108 sites at Γ, and HSE06, which has no dispersion here, relaxed the lowest few of those, and each charge's shape at the next. r²SCAN+rVV10 also tried HSE06's lowest. rev-vdW-DF2 relaxed only r²SCAN+rVV10's lowest, or failing that HSE06's. Each of these three functionals has its own lattice, which is held. Forces were brought under 0.025 eV/Å. The charges from −2 to +2 were tried. The screened hybrid is a single point on HSE06's structure. It is r²SCAN with a share of exact exchange that follows the sheet's calculated screening, from 6% at short range to 100% at long range. Spin–orbit coupling is only in the values that name it, which are single points with any moment along the normal. Each listed charge's lowest state in the main cell was tested by our DFT code's search for lower electronic states. A charged cell is corrected to a lone defect by our own form of the dielectric-slab correction (after Komsa and others, Phys. Rev. X 4, 031044), with r²SCAN+rVV10's static polarisabilities and the far atoms' potentials.", "lab_check_and_known_error": "This kind missed its lab check for levels, sites and ionisation energies, and passed it for the type of doping. The levels were measured by tunnelling in Mo and W dichalcogenides on substrates, while these sheets are free, and are themselves uncertain by 0.1 to 0.35 eV. With spin–orbit shifts added, HSE06's one-electron levels missed 21 measured depths by 0.30 eV on average (14% of the gap, against a mark of 10%), mostly by being shallower, and ordered 87% of clearly different pairs rightly. Its charge transition levels missed 12 by 0.29 eV (15%), the screened hybrid's by 0.27 (14%), and both ordered only 55% rightly. HSE06 had the measured type of doping in 24 of 26 cases, and the site, shape or spin in 10 of 14, some of them measured on thicker crystals, and two hosts' ionisation energies missed by 3% on average. Before doubtful measurements were set aside those were 25 of 29, 10 of 15 and, for three hosts, 6%. No formation energy was checked against a measurement. In r²SCAN+rVV10, and mostly in Mo and W dichalcogenides, a cell about twice as large moved formation energies and levels by 0.02 eV on average (under 1% of the mean energy or gap), though a shallow carrier's can move by 0.2. In that functional VASP repeated 49 formation energies to 0.02 eV on average (0.7% of their mean size), and 99 levels to under 0.01 eV (0.3% of the gap). In 59 cases from across this kind, a search with three times the starts found an HSE06 state that was over 0.1 eV lower (4% of a typical gap) at 10 of 195 charges, by up to 0.85 eV, though at none in a Mo or W dichalcogenide.", "definitions": "A defect counts as named while its guests stay near their sites and no other atom leaves its own by most of a bond. Other defects of the same atoms, such as swaps, weren't searched in full. Charge transition levels are thermodynamic, between the lowest shapes and spins found at each charge, and include the weakly screened energy of charging a sheet in vacuum. Of the band gaps, only the screened hybrid's and G₀W₀'s have that energy too, so a level just beyond another method's edge (a negative depth) can be inside a free sheet's gap. The screened hybrid's depths can be a few tenths of an eV too large, as its gap is mostly wider than G₀W₀'s and lacks spin–orbit coupling. A substrate or a dielectric would narrow the gap, and make donors and acceptors shallower. A carrier spreads over the cell if its mean weight on the outer half of the atoms is over 60% of that on all. A charge that is only such a carrier isn't counted, and a method that doesn't hold a charge has no value for its levels. A defect that is positive at mid-gap acts as a donor, and one that is negative as an acceptor, while a neutral one may still be a deep trap. There two charges are given where a level lies within 0.1 eV, and a neutral defect's spread carrier counts as given up. The screening length is 2π times the in-plane polarisability. One-electron levels are Kohn–Sham eigenvalues above that method's valence band, aligned by the far atoms with no charge correction. They're among the ten bands on either side of the last filled one, less those that spread over the cell. Without spin or spin–orbit coupling each holds two electrons. HSE06's solid reservoirs have r²SCAN+rVV10's cells, which are scaled to its own minimum unless they hold layers, chains or molecules. In a limit that is rich in one of the host's elements, the monolayer sets the other's, and no further compound is considered. A method in which the monolayer is unstable against its elements has no such limits. Heights count from the bent sheet, and nearest atoms are in Å from the defect's middle, with z along the normal. Moments are Hirshfeld's. A small v is a vacancy.", "notes": ["At the charge +2, r²SCAN+rVV10 didn't hold a further hole at the defect.", "In r²SCAN+rVV10 the level to the charge -2 lies well inside the conduction band, and isn't listed."], "host_values": {"lattice_constants_Å": {"HSE06": [3.287], "r²SCAN+rVV10": [3.299], "rev-vdW-DF2": [3.304]}, "bonds_in_HSE06_Å": {"W–Se": [2.52]}, "band_gap_eV": {"HSE06": 2.08, "screened hybrid": 2.58, "r²SCAN+rVV10": 1.7, "rev-vdW-DF2": 1.6, "r²SCAN+rVV10 with spin–orbit coupling": 1.41, "G₀W₀ from r²SCAN, on HSE06's structure": 2.35}, "valence_band_from_the_vacuum_eV": {"HSE06": -5.47, "screened hybrid": -5.77, "r²SCAN+rVV10": -5.34, "rev-vdW-DF2": -5.31, "r²SCAN+rVV10 with spin–orbit coupling": -5.09}, "static_screening_length_in_r²SCAN+rVV10_Å": 44.1, "formation_energy_eV_per_formula_unit": {"HSE06": -1.94, "r²SCAN+rVV10": -1.62, "rev-vdW-DF2": -1.48}}, "formation_energy_when_neutral_eV": {"from bcc Li and solid Se (P3_121)": {"HSE06": 2.22, "r²SCAN+rVV10": 2.17, "rev-vdW-DF2": 2.08}, "on the two limits": "They are lower bounds, since a guest's own compounds with the host's elements may form first, which can raise them by several eV.", "W-rich, with Li from bcc Li": {"HSE06": 1.25, "r²SCAN+rVV10": 1.36, "rev-vdW-DF2": 1.34}, "Se-rich, with Li from bcc Li": {"HSE06": 2.22, "r²SCAN+rVV10": 2.17, "rev-vdW-DF2": 2.08}}, "charge_with_the_Fermi_level_at_mid_gap": {"HSE06": "0", "screened hybrid": "0", "r²SCAN+rVV10": "0", "rev-vdW-DF2": "0"}, "charges_stable_within_the_gap": {"HSE06": [1, 0, -1], "screened hybrid": [1, 0, -1]}, "charge_transition_levels": [{"transition": "(+1/0)", "from_the_vacuum_eV": {"HSE06": -4.83, "screened hybrid": -4.86, "r²SCAN+rVV10": -4.87, "rev-vdW-DF2": -4.85, "r²SCAN+rVV10 with spin–orbit coupling": -4.84}, "above_the_valence_band_eV": {"HSE06": 0.64, "screened hybrid": 0.9, "r²SCAN+rVV10": 0.48, "rev-vdW-DF2": 0.46, "r²SCAN+rVV10 with spin–orbit coupling": 0.24}, "below_the_conduction_band_eV": {"HSE06": 1.44, "screened hybrid": 1.67, "r²SCAN+rVV10": 1.22, "rev-vdW-DF2": 1.14, "r²SCAN+rVV10 with spin–orbit coupling": 1.17}}, {"transition": "(0/-1)", "from_the_vacuum_eV": {"HSE06": -3.82, "screened hybrid": -3.84, "r²SCAN+rVV10": -3.84, "rev-vdW-DF2": -3.82, "r²SCAN+rVV10 with spin–orbit coupling": -3.81}, "above_the_valence_band_eV": {"HSE06": 1.65, "screened hybrid": 1.93, "r²SCAN+rVV10": 1.5, "rev-vdW-DF2": 1.49, "r²SCAN+rVV10 with spin–orbit coupling": 1.28}, "below_the_conduction_band_eV": {"HSE06": 0.42, "screened hybrid": 0.65, "r²SCAN+rVV10": 0.2, "rev-vdW-DF2": 0.11, "r²SCAN+rVV10 with spin–orbit coupling": 0.13}}], "agreement_of_the_methods": "HSE06, r²SCAN+rVV10 and rev-vdW-DF2 agree on the sign of the formation energy from the elements, and span 0.14 eV, or 6% of the largest. HSE06, screened hybrid, r²SCAN+rVV10 and rev-vdW-DF2 agree on its charge at mid-gap. From the vacuum, the 4 functionals' (+1/0) levels span 0.04 eV, or 2% of HSE06's gap. From the vacuum, the 4 functionals' (0/-1) levels span 0.02 eV, or 1% of HSE06's gap.", "states": [{"charge": 1, "method": "HSE06", "net_spin_μB": 0, "structure": "One Li lies 0.79 Å outwards and 0.55 Å sideways from a site of Se, with 2 Se at 2.83 Å and 3 W at 2.97 (×2) and 3.42 Å.", "Bader_charges_e": ["Li +0.91"], "one_electron_levels_in_the_gap_eV": {"HSE06": ["1.36: empty, 67% on W, 29% on Se", "1.41: empty, 67% on W, 29% on Se"], "r²SCAN+rVV10 with spin–orbit coupling": ["0.69 (×2): empty", "0.86 (×2): empty"]}, "charge_correction_eV": 0.81, "nearest_atoms": ["Li 0.00 0.00 2.38", "W -2.02 1.17 -0.12", "W -0.48 -1.51 -0.14", "W 1.07 1.17 -0.14", "Se 1.12 -2.47 1.60", "Se 2.70 0.27 1.60", "Se -2.07 -2.47 1.59", "Se 1.11 3.03 1.59", "Se -2.07 3.03 1.59", "Se -3.66 0.28 1.59", "Se -0.48 0.28 -1.88"]}, {"charge": 0, "method": "HSE06", "net_spin_μB": 1, "structure": "One Li lies 0.59 Å outwards and 0.34 Å sideways from a site of Se, with 3 W at 2.90 (×2) and 3.08 Å and 2 Se at 2.94 Å.", "largest_moments_μB": ["W 0.46", "W 0.42", "W -0.07", "W -0.06"], "Bader_charges_e": ["Li +0.90"], "one_electron_levels_in_the_gap_eV": {"HSE06": ["0.62: up, filled, 66% on W, 29% on Se, 5% on Li", "1.71: up, empty, 68% on W, 27% on Se, 5% on Li", "1.72: down, empty, 65% on W, 30% on Se, 5% on Li", "1.79: down, empty, 67% on W, 28% on Se, 6% on Li"], "r²SCAN+rVV10 with spin–orbit coupling": ["0.45: filled", "1.04: empty", "1.10: empty", "1.21: empty"]}, "nearest_atoms": ["Li 0.00 0.00 2.17", "W -0.02 -2.08 -0.11", "W -1.64 0.52 -0.16", "W 1.61 0.53 -0.17", "Se 1.58 2.39 1.57", "Se -1.62 2.39 1.57", "Se 1.58 -3.06 1.59", "Se -1.62 -3.07 1.59", "Se 3.20 -0.35 1.59", "Se -3.23 -0.35 1.59", "Se -0.01 -0.31 -1.87"]}, {"charge": -1, "method": "HSE06", "net_spin_μB": 2, "structure": "One Li lies 0.44 Å outwards from a site of Se, with 3 W at 2.85 Å.", "largest_moments_μB": ["W 0.57", "W 0.57", "W 0.57", "W -0.07", "W -0.07", "W -0.07", "Li 0.06"], "Bader_charges_e": ["Li +0.89"], "one_electron_levels_in_the_gap_eV": {"HSE06": ["0.90 (×2): up, filled, 66% on W, 28% on Se, 6% on Li"], "r²SCAN+rVV10 with spin–orbit coupling": ["0.68: filled", "0.83: filled", "1.37: empty"]}, "charge_correction_eV": 0.7, "nearest_atoms": ["Li 0.00 0.00 2.01", "W -1.61 0.93 -0.15", "W -0.01 -1.85 -0.15", "W 1.59 0.93 -0.15", "Se 1.59 -2.76 1.59", "Se -3.20 0.00 1.59", "Se -1.60 2.76 1.59", "Se 3.18 0.00 1.59", "Se 1.58 2.76 1.59", "Se -1.61 -2.76 1.59", "Se -0.01 0.00 -1.84"], "next_states_found": [{"higher_by_eV": {"HSE06": 0.06}, "net_spin_μB": 0, "structure": "One Li lies 0.47 Å outwards and 0.27 Å sideways from a site of Se, with 3 W at 2.79 and 2.90 (×2) Å. Of the host's atoms, these have drawn together: W–W from 3.29 to 2.88 Å."}]}], "lowest_neutral_shapes_of_the_search": [{"method": "r²SCAN+rVV10, roughly, in the small cell", "above_the_lowest_eV": 0.0, "net_spin_μB": 1, "structure": "One Li lies 0.63 Å outwards and 0.38 Å sideways from a site of Se, with 3 W at 2.90, 2.92 and 3.13 Å and 2 Se at 2.92 and 2.94 Å."}, {"method": "r²SCAN+rVV10, roughly, in the small cell", "above_the_lowest_eV": 0.01, "net_spin_μB": 1, "structure": "One Li lies 0.63 Å outwards and 0.32 Å sideways from a site of Se, with 3 W at 2.85, 3.03 and 3.05 Å."}], "run_times": ["r²SCAN+rVV10 single point in our DFT code (48 atoms): 18 s on 4 vCPUs (AMD EPYC).", "r²SCAN+rVV10 rough relaxations of the search, up to eight in turn, in our DFT code, 19 runs (48 atoms): 78 to 4,038 s each on 4 vCPUs (AMD EPYC 9755).", "relaxations with a learned potential, and not DFT (48 atoms): 3 s on one shared H100.", "r²SCAN+rVV10 single point in our DFT code, 5 runs (108 atoms): 36 to 169 s each on 16 vCPUs (AMD EPYC, AMD EPYC 9755).", "r²SCAN+rVV10 relaxation in our DFT code, 10 runs (108 atoms): 152 to 487 s each on 16 vCPUs (AMD EPYC 9755, Intel Xeon 6975P-C).", "HSE06 single point in our DFT code (108 atoms): 14 s on one H200.", "HSE06 relaxation in our DFT code, 10 runs (108 atoms): 13 to 81 s each on one H100.", "HSE06 search for a lower electronic state in our DFT code, 4 runs (108 atoms): 44 to 94 s each on one H100.", "r²SCAN+rVV10 search for a lower electronic state in our DFT code, 5 runs (108 atoms): 530 to 755 s each on 16 vCPUs (AMD EPYC 9755).", "screened hybrid single point in our DFT code (108 atoms): 24 s on one H100.", "screened hybrid single point with a search for a lower electronic state in our DFT code, 3 runs (108 atoms): 45 to 131 s each on one H100.", "rev-vdW-DF2 single point in our DFT code (108 atoms): 27 s on 16 vCPUs (AMD EPYC).", "rev-vdW-DF2 relaxation with a search for a lower electronic state in our DFT code, 3 runs (108 atoms): 100 to 311 s each on 16 vCPUs (AMD EPYC 9755, Intel Xeon 6975P-C).", "r²SCAN+rVV10 spin–orbit single point in our DFT code (108 atoms): 14 s on one H100.", "r²SCAN+rVV10 spin–orbit single point with a search for a lower electronic state in our DFT code, 3 runs (108 atoms): 25 to 59 s each on one H100."]}